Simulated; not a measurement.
{"formula": "Cs3KI4", "space_group": "Cmmm", "property": "effective masses", "method": {"name": "r²SCAN+rVV10 without spin–orbit coupling or phonons, as the bare bands' conductivity masses, averaged over each edge's carriers at 300 K", "program": "The DFT code and BoltzTraP2 26.3.1", "known_error": "In our tests against HSE06 with spin–orbit coupling, r²SCAN's mean masses were 8% off for the electrons of 12 semiconductors and 13% off for the holes of nine, which were mostly too light."}, "notes": ["A carrier's mass is the harmonic mean over directions.", "The distance to the next band is the least at one k-point, among the states within 0.1 eV of the edge.", "Spin–orbit coupling on its heavy atoms can change the masses markedly.", "The remaining notes are on the crystal's structure and ground state.", "The gap of a halide in r²SCAN+rVV10 is typically 25 to 35% too narrow, by our tests.", "With spin–orbit coupling a gap in r²SCAN+rVV10 is usually too narrow, so it needn't be nearer the real one than the gap without."], "structure": {"cell": {"a": 10.665, "b": 15.038, "c": 5.305}, "sites": [["Cs", "2a", 0, 0, 0], ["Cs", "4f", 0.25, 0.25, 0.5], ["K", "2b", 0.5, 0, 0], ["I", "4h", 0.2672, 0, 0.5], ["I", "4i", 0, 0.2596, 0]], "relaxed_in": "r²SCAN+rVV10", "starting_structure": "a calculated one from the Alexandria database"}, "values": {"electron_mass_mₑ": 0.36, "electron_density_of_states_mass_mₑ": 0.35, "effective_density_of_conduction_states_at_300_K_per_cm3": 5.3e+18, "conduction_bottom_at": "Γ", "distance_to_the_next_conduction_band_eV": 0.28, "hole_mass_mₑ": 2.4, "hole_masses_by_direction_mₑ": {"along a": 2.4, "along c": 2.4, "along b": 2.4}, "hole_density_of_states_mass_mₑ": 6.0, "effective_density_of_valence_states_at_300_K_per_cm3": 3.7e+20, "valence_top_at": "Γ", "distance_to_the_next_valence_band_eV": 0.0}, "ground_state": {"method": "r²SCAN+rVV10", "program": "dft", "energy_above_hull_meV_per_atom": 43, "magnetic_order": "none"}, "notes_on_the_results": {"notes": ["Two bands meet at the valence top, to within 5 meV."]}, "run_times": {"this_property": ["r²SCAN+rVV10 single point with band energies (8 atoms, 32 k-points, bands at 27 k-points): 30 s on 4 vCPUs (Intel Xeon).", "r²SCAN+rVV10 single point with band energies, 5 runs (8 atoms, 32 k-points): from 16 s (bands at 163 k-points) to 34 s (bands at 320 k-points) on 16 vCPUs (Intel Xeon), summing to 1.9 min.", "BoltzTraP2, band interpolation and Boltzmann transport (8 atoms, 12 bands, 514 irreducible k-points): 10 s on 4 vCPUs (AMD EPYC).", "Together these used 33 vCPU-minutes."]}}